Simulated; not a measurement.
{"material": "amorphous SiO₂/largely crystalline HfO₂ with an oxide layer of Th, at 3.6×10¹⁴ cations/cm²", "family": "thinner and thicker dipole layers between amorphous silica and largely crystalline hafnia", "design": {"dopant": "Th", "codopant": null, "share": 50, "cations": 4}, "added_cations_1e14_per_cm2": {"Th": 3.63}, "method": "Learned potentials made this structure. NEP89 quenched the two films, and PET-MAD relaxed them, and then, with every mass set to 25 u, melted the middle of the stack at 5000 K, held it at 3200 K for 4.5 ps, cooled it to 1400 K in 9 ps and then to 100 K, and relaxed it. r²SCAN at 500 eV (PAW, Γ point, dipole correction) then relaxed it for up to 12 steps, towards 0.12 eV/Å. Atoms tagged 0 stayed where the potentials put them, and those tagged 2 moved as one body. The undoped stacks' and crystalline oxides' values were calculated beforehand in the DFT code, with the same PAW files. A threshold shift is the vacuum step of a blank, which is the same stack with a layer of HfO₂, less this stack's. The blank's layer has as many cations as this one. What HSE06 adds to the blank is taken from a blank with eight. No cell was tested for whether bonds still join the silica to the hafnia.", "check_against_measurements": "At this dose the method failed its check. With La, Al and Y, mean shifts from the blank were 0.165 V off, where predicting no shift gives 0.166, though the three came out in the measured order. From the stack with no layer, which wasn't the check's zero, they were 0.05 V off. The measured values were interpolated or scaled from other doses, and the other elements and quantities are unchecked at this one. No measured shift was compared for Th.", "limits": "There is no silicon channel, gate metal or fixed charge, and the layer was put at the interface by hand. The potentials have no explicit long-range electrostatics. PET-MAD's energies favour large dipoles more than r²SCAN's do, so it probably exaggerates differences between layers. The slab's free faces can set its gap. The melt's height is fixed by an assumed volume for each oxide, which the added thickness mostly repeats.", "note": "This is one small glass. Its step scatters from glass to glass by 0.6 to 1.2 V, depending on the layer, so only the mean of many is a prediction. A state's shares are as the DFT code divides it among the atoms, and another division would give other shares.", "zero_of_the_shifts": "The blank only adds HfO₂ to HfO₂, which should shift nothing, yet its vacuum step lies 0.21 ± 0.05 V from that of the stack with no layer, for an unknown cause. So the zero of these shifts is unsure by about that much, and those from the blank were mostly more negative than the measured ones.", "threshold_shift_of_all_cells_V": {"mean": -0.391, "standard_error": 0.071, "cells": 128, "mean_from_the_stack_with_no_layer": -0.178}, "r2SCAN": {"vacuum_step_hafnia_less_silica_eV": -1.353, "slab_gap_eV": 4.024, "highest_filled_state_shares": {"O": 0.95, "Si": 0.03, "Hf": 0.0, "Th": 0.02}, "lowest_empty_state_shares": {"O": 0.45, "Si": 0.02, "Hf": 0.51, "Th": 0.02}, "threshold_shift_V": 0.365, "largest_force_left_eV_per_angstrom": 0.108, "dopants": {"Th": {"effective_coordination_number": 5.42, "oxygen_bond_angstrom": 2.322, "share_of_its_oxygens_on_Si": 0.8, "share_of_its_oxygens_on_Hf": 0.3}}, "Si_O_Si_bridges": 37, "oxygens_on_one_Si": 22, "O_O_bonds": 0}, "structure_from_the_learned_potentials": {"cell_angstrom": [10.5, 10.5, 28.0], "elements": "O O O O O O Si O O O O Si O Si O O O O O O Si Si O O O Si O O Si Si O O Si O O O Si Si O O O Si O Si O Si O O O O O Si Si Si O O Si Si O Si O Si O Si O O O Si O O O Si O O O Hf O O O Hf Hf Hf O O O Hf Hf O O O O O O O O O O O Hf O O Hf O Hf O Hf O O Hf Hf O O Hf O O Hf Hf Hf O O O O O Hf Hf Hf O O O O O O Hf O O O Hf Hf O O Hf Hf O O O Th O O O O O O Th Th Th O", "tags": "100011010110110101000100011010111101001101001011100110001101101100100010121122221211212212122221111112212112212121122112222121111212211211122212111111111111", "positions_angstrom": [[9.604, 5.361, 12.272], [0.661, 9.747, 8.116], [6.392, 0.08, 5.851], [7.056, 6.276, 7.741], [6.212, 1.777, 13.208], [9.82, 3.312, 17.064], [3.548, 4.322, 8.362], [2.498, 9.78, 18.12], [1.014, 5.761, 5.493], [9.048, 1.166, 11.73], [7.758, 8.484, 17.823], [2.032, 4.522, 5.792], [2.237, 7.345, 9.149], [6.04, 8.763, 9.635], [0.21, 8.219, 5.998], [8.721, 1.861, 9.309], [8.786, 9.761, 6.84], [3.579, 5.044, 9.8], [6.623, 9.384, 8.265], [3.448, 2.837, 9.01], [7.683, 5.137, 8.672], [6.92, 9.074, 12.401], [4.848, 4.446, 7.393], [6.923, 8.059, 5.915], [3.56, 4.6, 5.14], [0.741, 6.76, 9.363], [6.562, 4.517, 9.645], [0.083, 6.417, 7.904], [1.559, 10.256, 9.41], [8.781, 2.547, 7.865], [8.272, 9.614, 13.138], [3.723, 7.254, 11.514], [5.284, 9.593, 14.854], [5.577, 9.451, 13.285], [0.452, 0.403, 5.737], [10.331, 3.264, 10.793], [10.4, 6.648, 6.294], [6.131, 1.59, 6.418], [8.853, 5.487, 9.779], [2.077, 4.562, 13.082], [1.228, 3.154, 5.343], [9.904, 4.86, 10.803], [7.602, 1.926, 6.977], [0.953, 1.858, 6.304], [0.896, 5.324, 10.218], [5.069, 4.354, 5.786], [10.374, 7.653, 10.401], [4.426, 8.769, 9.506], [6.581, 9.647, 10.91], [2.431, 1.623, 6.913], [10.278, 2.245, 7.358], [9.802, 1.74, 10.487], [4.79, 2.494, 13.037], [3.51, 1.493, 8.105], [5.62, 2.829, 5.466], [5.017, 1.381, 7.572], [3.797, 7.034, 16.03], [0.184, 4.669, 16.92], [8.871, 6.285, 5.808], [3.179, 8.095, 10.278], [0.732, 1.019, 10.059], [7.275, 6.494, 6.149], [4.153, 0.214, 15.283], [1.744, 5.564, 14.328], [2.263, 4.556, 7.404], [8.531, 4.134, 7.733], [0.355, 9.488, 13.066], [10.399, 9.663, 6.67], [6.222, 5.468, 5.394], [3.064, 0.186, 8.915], [2.077, 9.325, 10.669], [7.186, 9.444, 6.73], [8.571, 1.605, 14.843], [4.032, 10.225, 22.848], [4.123, 1.411, 19.201], [9.31, 7.302, 18.557], [9.269, 2.579, 20.846], [7.528, 7.785, 22.802], [7.534, 10.228, 22.85], [5.78, 3.826, 22.43], [3.981, 0.428, 17.443], [7.531, 1.168, 21.325], [4.228, 3.891, 18.395], [7.587, 3.706, 18.753], [4.03, 2.532, 22.797], [9.639, 0.641, 13.511], [4.035, 6.412, 21.324], [9.282, 0.048, 21.036], [4.598, 3.667, 11.926], [4.029, 4.976, 22.856], [5.956, 5.481, 13.554], [2.275, 2.572, 20.845], [0.535, 4.972, 22.86], [9.276, 7.826, 20.845], [5.784, 0.049, 21.033], [5.872, 1.532, 17.12], [0.91, 4.792, 15.472], [6.432, 7.255, 9.918], [2.47, 2.991, 18.724], [2.513, 7.348, 16.877], [0.605, 6.641, 19.305], [5.784, 9.078, 22.422], [5.777, 2.576, 20.842], [5.818, 7.487, 18.608], [7.53, 4.977, 22.86], [9.104, 2.405, 18.653], [7.312, 7.498, 12.368], [0.525, 2.53, 22.801], [9.278, 3.827, 22.435], [5.86, 2.848, 18.778], [5.783, 5.297, 21.04], [6.642, 10.12, 15.591], [7.531, 6.416, 21.33], [6.876, 3.783, 15.825], [5.357, 9.414, 18.039], [2.285, 9.074, 22.423], [0.535, 6.41, 21.328], [5.381, 4.837, 15.191], [3.973, 6.966, 19.193], [2.291, 7.821, 20.838], [7.524, 2.534, 22.803], [4.038, 7.783, 22.796], [9.283, 5.3, 21.048], [0.692, 0.214, 17.402], [4.031, 1.163, 21.323], [2.08, 7.872, 18.728], [5.152, 6.418, 16.763], [0.16, 8.851, 18.107], [0.55, 1.576, 19.11], [0.54, 7.78, 22.795], [9.735, 5.97, 17.185], [2.283, 5.294, 21.038], [9.282, 9.079, 22.428], [9.138, 0.658, 17.448], [7.465, 6.504, 19.238], [0.533, 10.221, 22.854], [6.719, 1.955, 15.139], [7.272, 10.347, 17.58], [2.391, 1.687, 17.188], [2.28, 0.046, 21.034], [0.53, 1.162, 21.327], [2.281, 3.826, 22.43], [1.36, 4.435, 18.044], [5.784, 7.825, 20.838], [1.037, 6.908, 13.848], [9.73, 7.591, 12.558], [0.864, 0.118, 15.432], [3.331, 5.838, 14.986], [3.545, 1.562, 12.538], [4.595, 3.077, 14.574], [0.949, 1.581, 13.03], [4.441, 8.254, 15.2], [5.601, 5.798, 11.304], [2.232, 10.473, 13.624], [2.387, 3.442, 11.344], [7.39, 1.152, 19.203]]}, "structure_after_r2SCAN": {"cell_angstrom": [10.5, 10.5, 28.0], "elements": "O O O O O O Si O O O O Si O Si O O O O O O Si Si O O O Si O O Si Si O O Si O O O Si Si O O O Si O Si O Si O O O O O Si Si Si O O Si Si O Si O Si O Si O O O Si O O O Si O O O Hf O O O Hf Hf Hf O O O Hf Hf O O O O O O O O O O O Hf O O Hf O Hf O Hf O O Hf Hf O O Hf O O Hf Hf Hf O O O O O Hf Hf Hf O O O O O O Hf O O O Hf Hf O O Hf Hf O O O Th O O O O O O Th Th Th O", "tags": "100011010110110101000100011010111101001101001011100110001101101100100010121122221211212212122221111112212112212121122112222121111212211211122212111111111111", "positions_angstrom": [[9.574, 5.334, 12.257], [0.661, 9.747, 8.116], [6.392, 0.08, 5.851], [7.056, 6.276, 7.741], [6.127, 1.709, 13.095], [9.715, 3.217, 16.961], [3.548, 4.322, 8.362], [2.4, 9.653, 17.964], [1.014, 5.761, 5.493], [9.04, 1.168, 11.757], [7.655, 8.382, 17.705], [2.032, 4.522, 5.792], [2.218, 7.362, 9.153], [6.036, 8.753, 9.622], [0.21, 8.219, 5.998], [8.71, 1.846, 9.306], [8.786, 9.761, 6.84], [3.563, 5.062, 9.782], [6.623, 9.384, 8.265], [3.448, 2.837, 9.01], [7.683, 5.137, 8.672], [6.873, 9.06, 12.383], [4.848, 4.446, 7.393], [6.923, 8.059, 5.915], [3.56, 4.6, 5.14], [0.718, 6.78, 9.364], [6.563, 4.504, 9.642], [0.083, 6.417, 7.904], [1.555, 10.257, 9.406], [8.781, 2.547, 7.865], [8.184, 9.619, 13.167], [3.718, 7.257, 11.51], [5.158, 9.512, 14.757], [5.465, 9.373, 13.194], [0.452, 0.403, 5.737], [10.307, 3.26, 10.761], [10.4, 6.648, 6.294], [6.131, 1.59, 6.418], [8.837, 5.506, 9.779], [1.979, 4.556, 12.986], [1.228, 3.154, 5.343], [9.883, 4.853, 10.787], [7.602, 1.926, 6.977], [0.953, 1.858, 6.304], [0.868, 5.329, 10.196], [5.069, 4.354, 5.786], [10.351, 7.669, 10.394], [4.42, 8.767, 9.496], [6.588, 9.639, 10.89], [2.431, 1.623, 6.913], [10.278, 2.245, 7.358], [9.776, 1.726, 10.496], [4.719, 2.448, 12.924], [3.51, 1.493, 8.105], [5.62, 2.829, 5.466], [5.017, 1.381, 7.572], [3.679, 6.956, 15.925], [0.089, 4.567, 16.806], [8.871, 6.285, 5.808], [3.176, 8.096, 10.272], [0.726, 1.02, 10.067], [7.275, 6.494, 6.149], [4.068, 0.179, 15.162], [1.661, 5.503, 14.257], [2.263, 4.556, 7.404], [8.531, 4.134, 7.733], [0.271, 9.478, 12.917], [10.399, 9.663, 6.67], [6.222, 5.468, 5.394], [3.064, 0.186, 8.915], [2.092, 9.343, 10.683], [7.186, 9.444, 6.73], [8.411, 1.537, 14.841], [3.93, 10.135, 22.731], [4.01, 1.313, 19.09], [9.209, 7.196, 18.425], [9.166, 2.488, 20.729], [7.426, 7.695, 22.685], [7.432, 10.138, 22.734], [5.678, 3.736, 22.313], [3.882, 0.324, 17.342], [7.429, 1.078, 21.208], [4.128, 3.775, 18.252], [7.502, 3.593, 18.69], [3.928, 2.442, 22.68], [9.597, 0.612, 13.56], [3.932, 6.322, 21.207], [9.179, -0.042, 20.92], [4.544, 3.664, 11.869], [3.927, 4.885, 22.739], [5.978, 5.387, 13.572], [2.172, 2.482, 20.728], [0.433, 4.882, 22.743], [9.174, 7.736, 20.728], [5.681, -0.041, 20.916], [5.759, 1.389, 17.029], [0.834, 4.673, 15.366], [6.416, 7.242, 9.905], [2.368, 2.876, 18.599], [2.384, 7.206, 16.776], [0.492, 6.533, 19.191], [5.682, 8.987, 22.306], [5.675, 2.486, 20.725], [5.717, 7.41, 18.504], [7.428, 4.887, 22.743], [9.014, 2.296, 18.542], [7.252, 7.482, 12.368], [0.423, 2.44, 22.684], [9.176, 3.737, 22.318], [5.776, 2.747, 18.644], [5.681, 5.206, 20.923], [6.517, 9.982, 15.505], [7.429, 6.325, 21.213], [6.67, 3.642, 15.906], [5.255, 9.323, 17.964], [2.183, 8.984, 22.306], [0.433, 6.319, 21.211], [5.277, 4.756, 15.154], [3.873, 6.868, 19.086], [2.188, 7.731, 20.721], [7.422, 2.444, 22.686], [3.936, 7.693, 22.679], [9.181, 5.21, 20.931], [0.588, 0.104, 17.267], [3.929, 1.073, 21.206], [1.968, 7.766, 18.613], [5.057, 6.399, 16.649], [0.062, 8.74, 17.995], [0.462, 1.47, 19.0], [0.438, 7.69, 22.678], [9.645, 5.88, 17.038], [2.181, 5.204, 20.921], [9.18, 8.989, 22.311], [9.049, 0.536, 17.371], [7.368, 6.416, 19.127], [0.431, 10.131, 22.736], [6.554, 1.871, 15.058], [7.184, 10.24, 17.46], [2.285, 1.572, 17.066], [2.177, -0.044, 20.917], [0.428, 1.072, 21.21], [2.179, 3.736, 22.313], [1.256, 4.327, 17.937], [5.682, 7.735, 20.721], [0.976, 6.889, 13.869], [9.667, 7.564, 12.563], [0.646, 0.03, 15.295], [3.25, 5.746, 14.891], [3.468, 1.534, 12.403], [4.501, 3.006, 14.469], [0.894, 1.547, 13.034], [4.231, 8.223, 15.1], [5.588, 5.775, 11.286], [2.171, 10.417, 13.455], [2.337, 3.434, 11.25], [7.281, 1.05, 19.092]]}, "run_times": ["melt and quench of 2 cells with the learned potential PET-MAD, 64 runs (156 atoms): 2,173 to 4,870 s each on 4 vCPUs (AMD EPYC, Intel Xeon).", "r²SCAN relaxation, 128 runs (156 atoms): 116 to 802 s each on 16 vCPUs (AMD EPYC, Intel Xeon).", "HSE06 single point, 4 runs (156 atoms): 356 to 681 s each on 16 vCPUs (AMD EPYC, Intel Xeon)."]}